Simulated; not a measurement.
{"formula": "In3Ga7", "space_group": "C2/m", "property": "orbital make-up of the electronic states", "method": {"name": "r²SCAN, with Löwdin's projections of the states", "program": "our DFT code", "known_error": "In our tests on 61 crystals, our DFT code and VASP agreed within 0.05 eV on a centre and 1 point on a share nine times in ten, but another choice of orbitals often changes a share by 10 to 60% of itself, and typically moves a centre by 0.1 eV, or by 0.3 for an early metal's d and 0.7 for a metal's p."}, "notes": ["Our DFT code projects the states on free atoms' orbitals, made orthogonal by Löwdin's method, and our own script averages over energy, so counts and shares are approximate.", "A shell's centre is the mean energy of the middle 80% of its filled states, over all its element's atoms, and its marks are the means around their 10% and 90% points. Its count includes its share of the bonds, so a formally empty shell has one too.", "Energies are from the Fermi level, and states are counted down to −17 eV. A shell may have gaps between its marks, so its centre is a mean and needn't be a level. Weight in a distant band can pull a mark far out, and the centre too.", "Densities of states are of both spins, and are converged to about 5%, except beside narrow peaks and in dips. Those at the Fermi level are averaged over about 0.1 eV, so beside a steep edge they take in its tail.", "The rest of the states lies in shells that aren't named, such as most elements' outer s, or in no orbital, as between the atoms.", "These states are calculated without spin–orbit coupling, which would split In 5p."], "caution": "The crystal's structure or ground state is in some doubt; see the notes after the results.", "values": {"filled_shells": {"In 5s": {"electrons_per_atom": 1.2, "centre_eV": -4.66, "lower_mark_eV": -8.7, "upper_mark_eV": -1.2}, "In 5p": {"electrons_per_atom": 1.6, "centre_eV": -3.8, "lower_mark_eV": -8.7, "upper_mark_eV": -0.5}, "Ga 4s": {"electrons_per_atom": 1.2, "centre_eV": -5.7, "lower_mark_eV": -9.8, "upper_mark_eV": -1.5}, "Ga 4p": {"electrons_per_atom": 1.9, "centre_eV": -3.75, "lower_mark_eV": -8.6, "upper_mark_eV": -0.6}}, "states_at_the_fermi_level_per_eV_per_atom": 0.37, "mean_states_per_eV_per_atom_in_ranges_from_the_fermi_level": {"−1.5 to 0 eV": 0.4, "−0.3 to 0 eV": 0.37, "0 to 0.3 eV": 0.39, "0 to 1.5 eV": 0.42}, "shares_at_the_fermi_level_percent": {"Ga 4p": 55, "In 5p": 24, "Ga 4s": 12, "In 5s": 7, "the rest": 2}, "states_at_the_fermi_level_per_eV_per_atom_of_its_element": {"In 5s": 0.085, "In 5p": 0.29, "Ga 4s": 0.066, "Ga 4p": 0.29}}, "structure": {"cell": {"a": 10.789, "b": 4.7, "c": 8.87, "beta": 109.64}, "sites": [["In", "2a", 0, 0, 0], ["In", "4i", 0.2332, 0, 0.8088], ["Ga", "2c", 0, 0, 0.5], ["Ga", "4i", 0.1931, 0, 0.3518], ["Ga", "4i", 0.411, 0, 0.1285], ["Ga", "4i", 0.4181, 0, 0.5915]], "relaxed_in": "r²SCAN", "starting_structure": "a calculated one from the Alexandria database"}, "ground_state": {"method": "r²SCAN", "program": "our DFT code", "energy_above_hull_meV_per_atom": 91, "magnetic_order": "none"}, "notes_on_the_results": {"notes": ["Within 1.5 eV of the Fermi level the density of states, per eV and atom and averaged over about 0.1 eV, is highest (0.47) at +1.05 eV. Within 1.5 eV of the Fermi level it is lowest (0.36) at −0.10 eV.", "The remaining notes are on the crystal's structure and ground state.", "Started from a learned potential's guess instead, DFT relaxes the crystal into another form, with space group C2/m and 21.58 Å³ per atom, which is 6 meV per atom lower, and which the energy above the hull doesn't count."]}, "run_times": {"this_property": ["Our DFT code, r²SCAN single point with density of states (10 atoms, 320 k-points, 2,048-point k-mesh for the density of states): 42 s on 16 vCPUs (AMD EPYC)."]}}